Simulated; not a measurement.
{"formula": "MgS", "space_group": "F-43m", "property": "point defect", "of": {"defect": "Mg vacancy"}, "method": {"name": "r²SCAN supercell at one k-point, searched from several starting structures in PBEsol, corrected for its size, and set against HSE06's band edges", "program": "VASP 6.6.1, with our DFT code for the band edges and the permittivity, and pydefect 0.10.1 for the correction", "known_error": "This sort of defect wasn't checked systematically, but donors' levels deeper than 0.1 eV were 0.4 eV from measured ones on average, and anion vacancies' 0.6 eV, and localised holes were up to 0.8 eV too deep; formation energies were 0.5 eV off for Schottky and Frenkel pairs, nearly all in halides, and a like calculation of neutral oxygen vacancies was 0.8 eV off."}, "notes": ["Aligned by the mean electrostatic potential, HSE06's valence-band top lies 0.44 eV below r²SCAN's, and its conduction-band bottom 0.04 eV below r²SCAN's, whose gap is 4.13 eV with the supercell's settings. Unless it is said below, a deep level stays put while those edges move, so its depth changes by that edge's shift.", "The remaining notes are on the crystal's structure and ground state.", "The gap in r²SCAN is typically 20 to 30% too narrow, by our tests."], "caution": "Some of these results are doubtful; see the notes after them.", "structure": {"cell": {"a": 5.663}, "sites": [["Mg", "4a", 0, 0, 0], ["S", "4c", 0.25, 0.25, 0.25]], "relaxed_in": "r²SCAN", "starting_structure": "a calculated one from the Open Quantum Materials Database"}, "values": {"host_band_gap_eV": 4.53, "stable_charges": null, "transition_levels": [{"charges": "0/-1", "above_valence_band_eV": null, "below_conduction_band_eV": null}, {"charges": "-1/-2", "above_valence_band_eV": 2.66, "below_conduction_band_eV": 1.87, "kind": "hole localised at the defect"}], "formation_energy_with_fermi_level_at_valence_band_top_eV": {"+3": 0.74, "+2": 0.92, "0": null, "-1": 4.35, "-2": 7.01}, "formation_energy_with_fermi_level_in_mid_gap_eV": 2.08, "growth_for_these_energies": {"favours_the_defect": "most", "chemical_potentials_from_elements_at_0_K_eV": {"Mg": -3.24}, "in_equilibrium_with": ["solid MgS₂ (structure by analogy)"]}, "opposite_growth": {"chemical_potentials_from_elements_at_0_K_eV": {"Mg": 0.0}, "in_equilibrium_with": ["elemental Mg"], "adds_to_formation_energy_eV": 3.24}, "unpaired_electrons": {"-1": 1, "-2": 0}, "capture_of_a_carrier": {"charge_before": -1, "captures": "electron", "zero_phonon_line_eV": 1.87, "relaxation_energy_eV": 0.67, "mean_phonon_energy_meV": 37, "huang_rhys_factor": 17.9, "classical_barrier_to_nonradiative_capture_eV": 0.53, "emission_peak_if_radiative_eV": 1.19, "emission_width_at_300_K_eV": 0.47}}, "ground_state": {"method": "r²SCAN", "program": "our DFT code", "energy_above_hull_meV_per_atom": 31, "magnetic_order": "none"}, "notes_on_the_results": {"notes": ["Charges from +4 to −2 were calculated, in a supercell of 54 atoms whose images lie 12.0 Å apart. There, at one mean-value k-point, away from Γ, VASP relaxed 41 defect structures with PBEsol, and then, with r²SCAN, the best at each charge that the defect held. A relaxation stops, often at its first step in the second functional, once it is predicted to gain under 4 meV more in the first or 8 meV in the second, and that gain is counted. One that runs out of steps may have up to 50 meV left. The size correction (after Kumagai and Oba) uses a static permittivity of 6.2.", "The level (0/−1) isn't given: a further hole may well be held like the one before it, but this method can't show how deeply. At the level (−1/−2) the hole is localised on a single S (one with 3 Mg neighbours). Its energy is taken from the orbital that it empties, in the distorted cell with that orbital filled, since r²SCAN would spread it out, and moves with the valence-band top from r²SCAN to HSE06.", "At a charge of −2, its 4 nearest S (at first 2.45 Å away) move by under 0.05 Å on average. At a charge of +2, one S atom nearby moves 3.1 Å, into the empty site, and then has 3 S at 2.26 to 2.44 Å. At a charge of +3, with one unpaired electron and 84% of the atoms' spin on two S, one S atom nearby moves 2.6 Å, into the empty site, and then has 2 S at 2.10 Å. At a charge of −1 the defect has the localised hole. 79% of its orbital is on one S. The S's 3 bonds to Mg, of 2.36 Å, lengthen by 0.12 Å. The S moves 0.24 Å relative to those neighbours.", "At a charge of +4 it or the atoms near it can rearrange, but the best such structure that was found misses being stable by 0.22 eV where it comes nearest: one S atom nearby moves 2.1 Å, into the empty site, and then has 2 S at 2.00 to 2.10 Å, while one other S atom moves 2.1 Å towards the site, and 4 atoms have between them formed 3 S–S bonds of 2.00 to 2.10 Å.", "At a charge of −1 the defect can capture an electron from the conduction-band bottom, which frees 1.87 eV. The atoms then move, by 2.4 amu^½ Å in mass-weighted distance, and give 0.67 eV to phonons, so the emission peaks at 1.19 eV. Of that relaxation, 0.27 eV is the correction for the cell's size, mostly for the ions' polarisation beyond it. The motion and its forces are only those within the cell. By the forces that set off that motion, the phonons' mean energy is 37 meV, and so the Huang–Rhys factor is 18. That makes the band 0.37 eV wide at half its height in the cold, and 0.47 eV at 300 K. The two states' parabolas cross 0.53 eV up, which is the classical barrier to capture without light. Any error in HSE06's gap passes into these energies. Stiff modes rule the phonons' mean energy, so the Huang–Rhys factor is a lower bound. In our tests in GaN, this method's emission peaks were 0.15 to 0.9 eV too low.", "At a charge of +4 and +2 at least one starting structure didn't settle, or rearranged the whole cell, and is left out. At a charge of 0 or above, the vacancy's holes can bond the anions around it in many ways. So further starting structures brought those anions together, or moved one towards the empty site. The most promising new structures, if any, were also relaxed in r²SCAN, and count where it finds them clearly lower. A still lower one isn't ruled out.", "These further numbers aren't settled. A state at a charge of 0 isn't counted, since this method can't put a further, loosely held hole on the same footing as the trapped first one. If it is counted, then by r²SCAN's own states, at +4, +3, +2, +1, 0, −1 and −2, without the trapped one, (+2/0) lies 1.23 eV above the valence-band top, and (0/−1) lies 1.51 eV above the valence-band top.", "By this method a hole also traps itself in the perfect crystal, by 0.23 eV, so no more than the rest of its depth binds it to the defect. Whether a charge more positive than 0 is stable isn't known, since that turns on an energy that this method can't give.", "These numbers aren't settled, and are only for information. The charges that came out stable are +3, +2, −1 and −2. With the Fermi level at the valence-band top, the formation energy came out at 0.96 eV at a charge of +4, 2.35 eV at +1 and 4.10 eV or less at 0. A bound isn't a run's energy, but that of the next charge with a weakly bound carrier added. Counted from the valence-band top, the runs put the level (+3/+2) at 0.18 eV and the level (+2/−1) at 1.14 eV.", "With the Fermi level less than 1.02 eV below the conduction-band bottom its energy is below zero, so it would form until it had pushed the Fermi level back.", "The size correction reaches 2.1 eV, so the energy at a charge of +3 is less sure. At a charge of +2 it has in effect become S on Mg's site beside a vacancy of S. No barrier to that change was calculated, so a plain vacancy may persist, with other levels. Only the nearest neighbours are listed, so longer bonds may be left out. HSE06 often makes so wide a gap too narrow, by a few tenths of an eV or, in the widest, by over 2 eV, so levels may lie further from one edge or both than is given, and one just inside the true gap may be missed. The edges' error also passes into the formation energies of charged states, and of those with a shallow or localised carrier.", "The remaining notes are on the crystal's structure and ground state.", "The crystal lies 31 meV per atom above another structure of this formula, a measured one (COD 9008672) in space group Fm-3m."]}, "run_times": {"this_property": ["Our DFT code, r²SCAN single point (2 atoms, 6×6×6 k-mesh): 3 s on 4 vCPUs (Intel Xeon Platinum 8488C).", "Our DFT code, HSE06 single point with band energies (2 atoms, 5×5×5 k-mesh, bands at 2 k-points): 6 s on 16 vCPUs (AMD EPYC).", "Our DFT code, r²SCAN single point with band energies (2 atoms, 7×7×7 k-mesh, bands at 4 k-points): 3 s on 4 vCPUs (AMD EPYC 9R45).", "Our DFT code, r²SCAN DFPT Γ-point phonons, permittivity and Born charges with their ground state (2 atoms, 6×6×6 k-mesh, further k-points of its own for the field's response): 6 s on 4 vCPUs (Intel Xeon 6975P-C).", "pydefect, finite-size charge corrections, 49 runs: 2 to 3 s each on 4 vCPUs (AMD EPYC), summing to 1.7 min.", "Its runs, timed or not, include those on the perfect crystal, and any on an element, but not those behind its hull of competing phases."]}}